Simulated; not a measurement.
{"formula": "CsI", "space_group": "Fm-3m", "property": "quasiparticle band gap", "method": {"name": "G₀W₀ from r²SCAN, without phonons or spin–orbit coupling, but for the values that name the coupling", "program": "dft", "known_error": "In our tests on 16 semiconductors with heavy atoms, none an oxide, G₀W₀ from r²SCAN missed the measured band gap by 0.2 eV on average without spin–orbit coupling, and by 0.13 with it."}, "notes": ["For the gap with spin–orbit coupling, each band edge is moved as the coupling moves it in r²SCAN.", "Excitons absorb light below this gap: in our calculations on halides by 0.1 eV in a network with a narrow gap, as in PbI₂, and by 0.5 to 2.3 eV where the gap is wide or the complexes are separate, as in NaCl, LiF and Cs₂TiBr₆.", "The DFT code gives the quasiparticle levels, and our own scripts extrapolate them in plane waves and k-points and interpolate them onto a denser mesh of k-points.", "The remaining notes are on the crystal's structure and ground state.", "A real form can lie above another if it is made at high pressure or temperature. DFT can also misrank two forms, as r²SCAN puts rutile above anatase, and hcp Co above bcc."], "values": {"band_gap_eV": 6.51, "gap_type": "direct", "valence_top_at": "Γ", "conduction_bottom_at": "Γ", "least_direct_gap_eV": 6.51, "numerical_error_eV": 0.05, "quasiparticle_weight_at_valence_top": 0.81, "quasiparticle_weight_at_conduction_bottom": 0.86, "gap_between_the_same_states_in_r²SCAN_eV": 4.57, "gap_between_the_same_states_with_bare_exchange_eV": 10.6, "band_gap_with_spin_orbit_eV": 6.2, "least_direct_gap_with_spin_orbit_eV": 6.2}, "measured": ["Measured on CsI (Pm-3m): band gap 6.2 eV.", "Measured on CsI (Pm-3m): band gap 6.14 eV (at 9 K, by three-photon spectroscopy, on a single crystal).", "Measured on CsI (phase not stated): band gap 6.2 eV (Tl-activated, approximate).", "Measured on CsI (Pm-3m): band gap 6.4 eV."], "structure": {"cell": {"a": 7.674}, "sites": [["Cs", "4a", 0, 0, 0], ["I", "4b", 0.5, 0.5, 0.5]], "relaxed_in": "r²SCAN+rVV10", "starting_structure": "a calculated one from the Materials Project"}, "ground_state": {"method": "r²SCAN+rVV10", "program": "dft", "energy_above_hull_meV_per_atom": 41, "band_gap_eV": 4.45, "band_gap_with_spin_orbit_eV": 4.14, "magnetic_order": "none"}, "notes_on_the_results": {"notes": ["G₀W₀ starts from r²SCAN without rVV10, whose gap on this structure is 4.57 eV.", "On 64 k-points, with the screening and the empty bands cut off at 100 eV, G₀W₀'s gap is an unconverged 6.33 eV. Extrapolating the mesh, from 27 and 64 points, changes that by −0.01 eV. Extrapolating the basis, by runs with harder PAW files and cutoffs of up to 400 eV on a coarser mesh, and by a remainder that is fitted to higher cutoffs in small cells, changes it by +0.19 eV. The numerical error is about ±0.05 eV, mostly from the basis.", "The remaining notes are on the crystal's structure and ground state.", "The crystal lies 41 meV per atom above another structure of this formula, a measured one (COD 9008790) in space group Pm-3m."]}, "run_times": {"this_property": ["G₀W₀@r²SCAN quasiparticle energies with their ground state, 6 runs (2 atoms): from 5 s (4 k-points, 270 bands, 100 eV screening cutoff) to 34 s (4 k-points, 2,066 bands, 400 eV screening cutoff) on 4 vCPUs, summing to 1.9 min.", "r²SCAN+rVV10 single point with band energies (2 atoms, 5×5×5 k-mesh, bands at 3 k-points): 5 s on 4 vCPUs (Intel Xeon Platinum 8488C).", "r²SCAN single point, 2 runs (2 atoms): 4 s (5×5×5 k-mesh) and 4 s (7×7×7 k-mesh) on 4 vCPUs (AMD EPYC).", "r²SCAN single point with band energies, 2 runs (2 atoms, 5×5×5 k-mesh): 5 s (bands at 2 k-points) and 6 s (bands at 29 k-points) on 4 vCPUs.", "r²SCAN+SOC single point with band energies (2 atoms, 5×5×5 k-mesh, with a search for the band edges over many further k-points): 6 s on 4 vCPUs (Intel Xeon Platinum 8375C).", "Together these used 9.4 vCPU-minutes."]}}